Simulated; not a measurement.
{"formula": "Ti5Pd4In", "space_group": "Pmmm", "property": "magnetic moments under pressure", "method": {"name": "r²SCAN, from cells of slightly less and more volume with the shape and atoms relaxed, at 0 K", "program": "dft", "known_error": "In our tests of r²SCAN on three strongly magnetic metals, the net moment's fall with pressure was within 12% of the measured one in two of them, but three times too small in YFe₂, and in 29 crystals whose d ln m/d ln V was 1 or more, another meta-GGA found no magnetic order in half, and typically differed by a factor of two in the rest."}, "notes": ["The remaining notes are on the crystal's structure and ground state.", "r²SCAN can give a metal moments that are too large, or that the real one lacks, and can choose the wrong order."], "caution": "The crystal's structure or ground state is in some doubt; see the notes after the results.", "values": {"log_moment_slope_with_log_volume": 1.12, "hydrostatic_bulk_modulus_GPa": 144}, "structure": {"cell": {"a": 2.875, "b": 3.903, "c": 14.407}, "sites": [["Ti", "1a", 0, 0, 0], ["Ti", "2q", 0, 0, 0.1954], ["Ti", "2q", 0, 0, 0.3873], ["Pd", "2t", 0.5, 0.5, 0.0973], ["Pd", "2t", 0.5, 0.5, 0.2935], ["In", "1h", 0.5, 0.5, 0.5]], "relaxed_in": "r²SCAN", "starting_structure": "a calculated one from the Alexandria database"}, "ground_state": {"method": "r²SCAN", "program": "dft", "energy_above_hull_meV_per_atom": 52, "magnetic_order": "antiferromagnetic", "kind_of_order_is_decided_in_this_method": false}, "notes_on_the_results": {"notes": ["With 2% less and more volume (steps of 0.02 in ln V), and the shape and atoms relaxed, in the same magnetic order, the pressure changes by +3.02 and −2.75 GPa, which is a bulk modulus of 144 GPa. Each 1% of volume changes a by 0.35%, b by 0.21% and c by 0.44%.", "The integral of the spin density's size, which is 0.45 μB per atom, changes by −2.21% when squeezed and by +2.29% when stretched, so d ln m/d ln V is 1.12.", "The remaining notes are on the crystal's structure and ground state.", "The magnetic order is undecided, since the lowest states are too close to rank with confidence."]}, "run_times": {"this_property": ["r²SCAN relaxation in a fixed cell, 8 runs (20 atoms, 280 k-points, spin-polarised): from 48 s (2 steps) to 2.7 min (4 steps) on 16 vCPUs, summing to 14 min."]}}